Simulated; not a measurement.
{"formula": "LaCoO3", "space_group": "R-3c", "property": "a calculation that gave no result", "of": {"calculation": "the study of a defect", "settings": {"put": "Cr", "on": "Co", "light": true}}, "method": {"name": "the study of a defect, for the crystal as relaxed in r²SCAN", "program": "VASP 6.6.1"}, "notes": ["The remaining notes are on the crystal's structure and ground state.", "A real form can lie above another if it is made at high pressure or temperature. DFT can also misrank two forms, as r²SCAN puts rutile above anatase, and hcp Co above bcc."], "caution": "The crystal's structure or ground state is in some doubt; see the notes after the results.", "structure": {"cell": {"a": 5.423, "c": 12.972}, "sites": [["La", "6a", 0, 0, 0.25], ["Co", "6b", 0, 0, 0], ["O", "18e", 0.4448, 0, 0.25]], "relaxed_in": "r²SCAN", "starting_structure": "a calculated one from the Materials Project"}, "ground_state": {"method": "r²SCAN", "program": "our DFT code", "energy_above_hull_meV_per_atom": 16, "magnetic_order": "none"}, "notes_on_the_results": {"notes": ["Its levels aren't settled, since at a charge of +3, +2 and +1 a run didn't finish or didn't settle.", "The remaining notes are on the crystal's structure and ground state.", "The crystal lies 16 meV per atom above another structure of this formula, one from our own calculations in space group Pnma.", "In r²SCAN, a gap as narrow as this crystal's is often half the real one, or less."]}, "run_times": {"this_calculation": ["Our DFT code, r²SCAN single point (10 atoms, 108 k-points): 6 s on 4 vCPUs (AMD EPYC).", "Our DFT code, HSE06 single point with band energies (10 atoms, 5×5×5 k-mesh, bands at 3 k-points): 55 s on 16 vCPUs (AMD EPYC).", "Our DFT code, r²SCAN single point with band energies (10 atoms, 243 k-points, bands at 4 k-points): 8 s on 4 vCPUs (AMD EPYC).", "Our DFT code, r²SCAN DFPT Γ-point phonons, permittivity and Born charges with their ground state (10 atoms, 7×7×7 k-mesh, further k-points of its own for the field's response): 68 s on 16 vCPUs (AMD EPYC).", "pydefect, finite-size charge corrections, 19 runs: 2 to 3 s each on 4 vCPUs, summing to 40 s."]}}